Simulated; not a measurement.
{"formula": "YBiNi2O6", "space_group": "R3", "property": "electronic permittivity and Born charges", "method": {"name": "HSE06 perturbation theory, with the ions held, on the structure from r²SCAN+U (U = 2.4 eV on Ni), in its magnetic order", "program": "dft", "known_error": "In our tests of HSE06 on 15 magnetic insulators, beside four in which it gave no value or didn't finish, the electronic permittivity was typically 6% from the measured one, and no crystal's mean error was much over 10%, except in two compounds of Eu, whose values were 20 and 51% too high."}, "notes": ["The indices and the reflectance, at normal incidence, hold well below the gap and above the vibrations, and the polarisability is by Clausius and Mossotti's relation. A single permittivity is a mean over directions, and the single index and the reflectance follow from the mean electronic permittivity. The principal indices are listed lowest first, and the birefringence is their spread.", "Tensors have x along a and y in the plane of a and b, and a Born tensor is that of the atom at its site's listed position, with a row for each direction of the field. An element's sites are numbered in the structure's order.", "The structure's stability wasn't tested in HSE06.", "The values leave out spin–orbit coupling.", "The remaining notes are on the crystal's structure and ground state.", "In our tests on oxides of divalent Mn or Ni, the gap in r²SCAN with a U was mostly too narrow, by up to 1.8 eV.", "r²SCAN+U can choose the wrong magnetic order, or give one to a crystal that really has none."], "caution": "Some of these results are doubtful; see the notes after them.", "values": {"electronic_permittivity": 4.85, "refractive_index": 2.2, "principal_refractive_indices": [2.148, 2.229, 2.229], "birefringence": 0.081, "reflectance_below_the_gap": 0.141, "electronic_polarisability_Å3_per_formula_unit": 16.1, "electronic_permittivity_tensor": [[4.97, 0, 0], [0, 4.97, 0], [0, 0, 4.61]], "born_charges_e": [{"site": "Y", "mean": 4.14, "tensor": [[4.21, -0.61, 0], [0.61, 4.21, 0], [0, 0, 4.0]]}, {"site": "Bi", "mean": 4.67, "tensor": [[4.7, 0.17, 0], [-0.17, 4.7, 0], [0, 0, 4.62]]}, {"site": "Ni1", "mean": 2.01, "tensor": [[1.86, 0.18, 0], [-0.18, 1.86, 0], [0, 0, 2.31]]}, {"site": "Ni2", "mean": 1.88, "tensor": [[2.03, -0.09, 0], [0.09, 2.03, 0], [0, 0, 1.57]]}, {"site": "O1", "mean": -2.1, "tensor": [[-2.17, 0.27, -0.56], [0.09, -2.08, -0.08], [-0.57, -0.1, -2.05]]}, {"site": "O2", "mean": -2.13, "tensor": [[-2.35, 0.19, -0.14], [0.14, -1.93, 0.45], [-0.18, 0.63, -2.12]]}]}, "structure": {"cell": {"a": 5.374, "c": 14.348}, "sites": [["Y", "3a", 0, 0, 0], ["Bi", "3a", 0, 0, 0.4895], ["Ni", "3a", 0, 0, 0.2853], ["Ni", "3a", 0, 0, 0.7881], ["O", "9b", 0.0151, 0.3148, 0.8824], ["O", "9b", 0.0247, 0.6285, 0.0532]], "relaxed_in": "r²SCAN+U (U = 2.4 eV on Ni)", "starting_structure": "a calculated one from the Alexandria database"}, "ground_state": {"method": "r²SCAN+U", "program": "dft", "energy_above_hull_meV_per_atom": 28, "magnetic_order": "ferrimagnetic"}, "notes_on_the_results": {"notes": ["Where the gap without exact exchange is narrow or closed, as it is here, HSE06's electronic permittivity can be far off. In our test on PbS, as HSE06 relaxed it, it was 24% too low.", "The remaining notes are on the crystal's structure and ground state.", "Its opposed Ni moments are equal, as in an antiferromagnet, and it counts as ferrimagnetic only because no symmetry relates their sites."]}, "run_times": {"this_property": ["HSE06 single point (10 atoms, 4×4×4 k-mesh, spin-polarised): 28 s on 16 vCPUs (AMD EPYC).", "HSE06 DFPT permittivity and Born charges with their ground state (10 atoms, 4×4×4 k-mesh, further k-points of its own for the field's response, spin-polarised): 3.4 min on 16 vCPUs (AMD EPYC).", "Together these used 62 vCPU-minutes."]}}